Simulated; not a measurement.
{"film": "amorphous Ga–Zn oxide (Ga:Zn = 1:1)", "defect": "an oxygen vacancy", "method": "Plane-wave PAW DFT in VASP 6.6.1, with the potentials In_d, Ga_d_GW, Zn, O and H, at 450 eV, in a periodic amorphous cell of about 72 metal atoms, made self-consistent at the one k-point (¼, ¼, ¼). Each run begins with a rough one in PBEsol, which in a charged cell gives a BRMIX warning, as it starts from neutral atoms. Every run is a single point at a structure that r²SCAN relaxed in our DFT code, in a cell that a learned potential had quenched. A defect's structure is a minimum from a search about one site. It needn't be the lowest there, nor its charge the stable one. The cell has one defect for about 100 O, and a uniform background cancels any charge. Its O are matched to the perfect film's by the least movement, which also names any vacant site, and a distance from the defect is from the nearest of that site and its H. r²SCAN and LAK are meta-GGAs, and HSE06 is a screened hybrid. A quadrupole coupling, as NMR sees it, is C_Q = eQV_zz/h, where V_zz is the largest principal value in size of the electric field gradient at the nucleus, with the atoms at rest and no spin. η is that tensor's asymmetry, from 0 to 1, and near 1 the sign of C_Q means little. Q is 2.85783 for ²H, −25.58 for ¹⁷O, 772 for ¹¹⁵In, 107 for ⁷¹Ga and 122 for ⁶⁷Zn, in mb (Pyykkö, Mol. Phys. 116, 1328, 2018), the last good to 8%. The cores are frozen, so their polarisation is left out. The atoms described are any H, any hydroxyl's O, the nearest metal to any H on metal and, where electrons are trapped, the nearby metal or pair of metals whose spheres gain most s electrons in r²SCAN. Beside an H, those must also match the metals that hold the electrons in our DFT code. If that leaves no O or no metal, the most changed one is added, which is that within 4 Å whose 1s level the defect moves most, up or down. In, Ga and Zn count as bonded to O within 2.65, 2.35 and 2.5 Å, and to H within 2.45, 2.2 and 2.25, and H to O within 1.3.", "film's_making": "The film is modelled by 8 cubic, periodic and stoichiometric cells of 162 atoms, with no surface and no hydrogen of their own. A learned potential cooled each from a melt, at 10 K/ps from 1,900 to 700 K, at no pressure. r²SCAN relaxed the cells to zero pressure, though a cube keeps a shear stress of about 1 GPa, and aged them: it put a vacancy (neutral, and +2) or a proton at each O, or a hydride beside each metal atom, relaxed, undid that and relaxed again, and kept any form that was over 0.04 eV lower with no O–O or metal–metal bond. A wider search can still find lower ones. A sputtered or ALD film isn't made so, and its structure may differ.", "known_errors": "Against PySCF's r²SCAN with all electrons in 11 small molecules, the gradients at In, Ga and Zn were on average 10 to 12% too small with the usual potentials, and 2 to 4% with semicore ones, which free the next s and p shells. With either they were about 4% too small at O, and 3% too large at H. In four cells of amorphous InGaZnO₄, semicore potentials raised In's by 10%, Ga's by 9% and Zn's by 4%. No value here is corrected for that. In five defects' cells with the usual potentials, a cutoff of 600 eV or four k-points moved an element's in r²SCAN by under 1% on average. No larger cell was tried, and no second code has repeated a film.", "lab_check": "Against seven measured couplings of Zn, Ga and O in crystalline oxides and hydroxides, r²SCAN's median miss was 20%, which misses our bar of 15%, LAK's 20% and HSE06's 18%. r²SCAN's were 20 to 26% too small at three Ga, 43% at the one Zn, and up to 17% too large at three O. With semicore potentials, which we tried afterwards, its median miss was 18%. We found none at In or H, or in a film.", "series": "Quadrupole couplings: oxygen vacancies in amorphous Ga–Zn oxide (Ga:Zn = 1:1)", "cell": {"name": "cell 1, site 110", "atoms_with_no_defect": "Ga36 Zn36 O90", "side_Å": 12.61, "film's_density_g/cm³": 5.17}, "charge": "0", "metals_about_the_vacant_site_in_the_perfect_film": "GaZn3", "atoms_within_4_Å_of_the_defect_or_described_below,_by_their_numbers_in_this_cell,_xyz_in_Å": "the vacant site: 0.00 0.00 0.00; Zn 52: 1.22 -0.25 -0.84; Ga 12: -0.56 1.55 -0.17; Zn 57: 0.70 0.23 1.63; Zn 40: -1.44 -1.80 -0.93; O 149: 0.70 -2.17 -1.03; O 73: -2.27 1.57 0.39; O 136: -2.29 -1.45 0.78; O 155: 0.92 -0.14 -2.86; O 92: -0.73 2.25 -1.92; O 97: -0.70 -0.15 3.01; O 75: 0.47 3.04 0.36; O 123: 3.12 -0.15 -0.70; O 127: -2.04 -0.74 -2.38; Ga 10: -3.25 0.10 0.51; Ga 16: -1.38 -1.81 2.40; O 94: 0.00 -2.84 1.71; O 153: 2.00 -0.89 2.67; O 80: 1.79 1.74 2.52; Ga 28: 0.29 -3.73 0.03; Ga 32: -0.71 -0.67 -3.65; Zn 58: 1.95 -2.75 2.07; Ga 1: 1.96 3.19 1.41", "nuclei": [{"nucleus": "¹⁷O of atom 149", "is": "the most changed O within 4 Å", "neighbours_(and_how_many_O_each_metal_has)": "Ga at 1.89 Å (4 O), Ga at 1.94 Å (5 O), Zn at 1.99 Å (3 O), Zn at 2.18 Å (4 O)", "from_the_defect_Å": 2.5, "in_the_perfect_film": "Ga at 1.85 Å (4 O), Ga at 1.88 Å (5 O), Zn at 1.95 Å (4 O)", "moved_from_there_Å": 0.61, "in_the_perfect_film_in_r²SCAN": {"C_Q_MHz": 4.02, "η": 0.52}, "C_Q_MHz": {"r²SCAN": 2.66, "LAK": 2.51, "HSE06": 2.78}, "η": {"r²SCAN": 0.53, "LAK": 0.58, "HSE06": 0.52}}, {"nucleus": "⁶⁷Zn of atom 57", "is": "a metal with a share of the trapped electrons", "neighbours": "O at 2.00, 2.01 and 2.06 Å; nearest metal Ga at 2.56 Å", "from_the_defect_Å": 1.79, "in_the_perfect_film": "O at 1.94, 1.97, 2.01 and 2.03 Å; nearest metal Zn at 2.79 Å", "moved_from_there_Å": 0.18, "s_electrons_gained_in_r²SCAN": 0.06, "in_the_perfect_film_in_r²SCAN": {"C_Q_MHz": -17.2, "η": 0.9}, "C_Q_MHz": {"r²SCAN": 15.4, "LAK": 16.1, "HSE06": 16.3}, "η": {"r²SCAN": 0.92, "LAK": 0.97, "HSE06": 0.99}}, {"nucleus": "⁷¹Ga of atom 12", "is": "a metal with a share of the trapped electrons", "neighbours": "O at 1.80, 1.88 and 1.90 Å; nearest metal Zn at 2.56 Å", "from_the_defect_Å": 1.65, "in_the_perfect_film": "O at 1.78, 1.85, 1.85 and 1.89 Å; nearest metal Zn at 2.76 Å", "moved_from_there_Å": 0.3, "s_electrons_gained_in_r²SCAN": 0.05, "in_the_perfect_film_in_r²SCAN": {"C_Q_MHz": -20.7, "η": 0.78}, "C_Q_MHz": {"r²SCAN": 17.5, "LAK": 17.9, "HSE06": 18.5}, "η": {"r²SCAN": 0.94, "LAK": 0.88, "HSE06": 0.93}}], "other_atoms_within_4_Å": {"columns": "the atom (and its neighbours), its distance from the defect in Å, C_Q in MHz in the perfect film in r²SCAN, the same here in r²SCAN, LAK and HSE06, and η here in r²SCAN", "rows": ["Zn 52 (3 O, was 4 O) 1.50 -18.8 16.5 17.1 17.5 0.59", "Zn 40 (4 O) 2.48 20.6 28.3 28.9 28.7 0.64", "O 73 (Ga2) 2.79 -4.97 -4.70 -4.40 -4.94 0.89", "O 136 (Ga2Zn, was Ga2Zn2) 2.82 -2.96 3.55 3.29 3.70 0.46", "O 155 (Ga2Zn) 3.00 5.28 4.65 4.32 4.82 0.74", "O 92 (Ga2Zn) 3.05 5.71 5.65 5.36 5.79 0.76", "O 97 (GaZn3) 3.09 -2.43 -2.43 -2.33 -2.53 0.82", "O 75 (Ga2Zn) 3.09 -5.05 -4.32 -4.07 -4.53 0.62", "O 123 (Zn3) 3.20 4.13 4.51 4.15 4.71 0.32", "O 127 (Ga2Zn) 3.23 5.59 5.23 4.89 5.41 0.24", "Ga 10 (4 O) 3.30 -15.4 -20.0 -19.9 -21.0 0.97", "Ga 16 (4 O) 3.30 -22.6 -20.0 -20.1 -20.9 0.32", "O 94 (Ga2Zn) 3.32 -4.95 4.65 -4.40 -4.79 0.99", "O 153 (Zn4) 3.46 -1.43 1.69 1.69 1.67 0.72", "O 80 (GaZn3) 3.55 1.84 -1.82 -1.77 -1.84 0.93", "Ga 28 (5 O) 3.74 -25.9 -24.0 -24.2 -25.0 0.49", "Ga 32 (5 O, was 4 O) 3.78 -23.0 -26.4 -26.6 -27.4 0.56", "Zn 58 (5 O) 3.95 -9.8 -10.0 -10.2 -10.3 0.28", "Ga 1 (4 O) 4.00 7.3 -4.0 -3.9 -4.1 0.93"]}, "run_times": ["r²SCAN ground state, with core levels and field gradients, in VASP, 2 runs (161 to 162 atoms): 527 to 800 s each on 16 vCPUs (AMD EPYC).", "LAK ground state, with core levels and field gradients, in VASP (161 atoms): 566 s on 16 vCPUs (AMD EPYC).", "HSE06 ground state, with core levels and field gradients, in VASP (161 atoms): 2,576 s on 16 vCPUs (AMD EPYC)."]}